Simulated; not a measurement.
{"formula": "SmPd2Al3", "space_group": "P6/mmm", "property": "relaxed structure and ground state", "method": {"name": "revPBE+D3", "program": "our DFT code", "in_general": "The crystal is relaxed with density functional theory in our DFT code, a plane-wave PAW code, using revPBE+D3, with spin. That is revPBE, a GGA functional, with the D3(BJ) correction for dispersion forces. DFT starts from a learned potential's guess (PET-MAD or PET-OMat) where that lies near the starting structure, and from the starting structure too where the guess goes far. A few collinear magnetic orders are tried wherever a moment survives, and the relaxation keeps the starting symmetry unless such an order lowers it. All this is at 0 K, for perfectly ordered crystals, without zero-point energy, spin–orbit coupling or a Hubbard U.", "caveats": ["Holding 4f in the core can leave false steps in formation energy against La and Lu, which keep it in the valence. We haven't measured them in revPBE+D3. A frozen 4f shell overstates the lanthanides' contraction. In our r²SCAN tests against measured cells, insulators' volumes were typically 2% too large with Pr or Nd and 1 to 2% too small with Dy to Tm, against 0.5% too large with Y, La or Lu.", "Our PAW files hold the 4f electrons of Sm in the core, as those of a trivalent ion, so its 4f moments and levels are left out unless a method treats that shell by name."]}, "notes": ["Sm is calculated as trivalent, with its 4f electrons held in the core, so their moment and levels are left out. Its PAW file is pslibrary's, regenerated by Quantum ESPRESSO 7.5's atomic code with an added f projector that was set by agreement with VASP.", "Holding 4f in the core can leave false steps in formation energy against La and Lu, which keep it in the valence. We haven't measured them in revPBE+D3. A frozen 4f shell overstates the lanthanides' contraction. In our r²SCAN tests against measured cells, insulators' volumes were typically 2% too large with Pr or Nd and 1 to 2% too small with Dy to Tm, against 0.5% too large with Y, La or Lu."], "structure": {"cell": {"a": 5.342, "c": 4.178}, "sites": [["Sm", "1a", 0, 0, 0], ["Pd", "2c", "1/3", "2/3", 0], ["Al", "3g", 0.5, 0, 0.5]], "relaxed_in": "revPBE+D3", "starting_structure": "a measured one from the Crystallography Open Database", "before_relaxation": {"space_group": "P6/mmm", "cell": {"a": 5.413, "c": 4.2}, "sites": [["Sm", "1a", 0, 0, 0], ["Pd", "2c", "1/3", "2/3", 0], ["Al", "3g", 0.5, 0, 0.5]]}}, "values": {"volume_Å3_per_atom": 17.21, "density_g_per_cm3": 7.14, "formation_energy_eV_per_atom": -0.815, "band_gap_eV": 0.0, "magnetic_order_without_4f_moments": "none"}, "measured": ["Measured at an unlisted temperature: a = 5.413 Å and c = 4.200 Å (Physik (Berlin) 186, 661, 1993; COD 1522065). The relaxed volume is 3.1% smaller."], "notes_on_the_results": {"notes": ["Relaxed SmPd₂Al₃: space group P6/mmm, 6 atoms in the primitive cell, 17.21 Å³ per atom, 7.14 g/cm³", "Neighbours: Sm has 6 Pd at 3.08 Å and 12 Al at 3.39 Å. Pd has 6 Al at 2.60 Å, 3 Pd at 3.08 Å and 3 Sm at 3.08 Å. Al has 4 Pd at 2.60 Å, 4 Al at 2.67 Å and 4 Sm at 3.39 Å [icosahedron].", "Formation energy: −0.815 eV per atom, from rhombohedral Sm (space group R-3m), fcc Pd (space group Fm-3m) and fcc Al (space group Fm-3m).", "Magnetism: no moments. No lower state came from starting with parallel spins. Sm's 4f moment is left out, since its 4f electrons are held in the core.", "Band gap (revPBE+D3): none, so it is a metal. The density of states at the Fermi level, averaged over about 0.1 eV, is 0.42 per eV per atom."]}, "run_times": {"this_calculation": ["The learned potential PET-OMat, first guess at the structure, which DFT may not use (6 atoms): 8 s on 4 vCPUs (AMD EPYC).", "Our DFT code, revPBE+D3 single point, 5 runs (6 atoms): from 3 s (441 k-points, light settings) to 7 s (441 k-points, spin-polarised, light settings) on 4 vCPUs (AMD EPYC), summing to 24 s.", "Our DFT code, revPBE+D3 relaxation, 2 runs (6 atoms): 14 s (441 k-points, 5 steps) and 18 s (972 k-points, 4 steps) on 4 vCPUs (AMD EPYC).", "Our DFT code, revPBE+D3 single point with band energies (6 atoms, 640 k-points, bands at 171 k-points): 8 s on 4 vCPUs (AMD EPYC).", "s-dftd3, D3 dispersion energies at several volumes (6 atoms): 1 s on 4 vCPUs (AMD EPYC).", "Together these used 4.9 vCPU-minutes."]}}